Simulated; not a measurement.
{"formula": "CuIn2Ga8", "space_group": "P4/mmm", "property": "relaxed structure and formation energy", "method": {"name": "r²SCAN", "program": "dft", "known_error": "On alloys and other crystals with few anions or none in our tests, it missed measured formation enthalpies by 0.05 eV per atom and volumes by 1.5% on average. Its competing phases and elements may have used any of our builds. Put on one zero, their energies agreed within 0.13 meV per atom in nine of ten, but about one magnetic run in fifty ended in another state."}, "notes": ["The hull is built from a list of measured and predicted phases of these elements, in the same method. Most of those were relaxed by a learned potential and then loosely by DFT, which in a few left the potential's cell as it was.", "In our tests the cohesive energies of 22 transition metals missed by 0.4 eV per atom on average, and a compound carries its elements' errors in proportion.", "The states at the Fermi level are averaged over about 0.1 eV.", "A label such as Ga1 counts that element's sites, in the structure's order.", "The formation energy is relative to fcc Cu, tetragonal In and α-Ga.", "Our list of phases has no other structure of this formula, so none was compared."], "structure": {"cell": {"a": 3.911, "c": 13.946}, "sites": [["Cu", "1a", 0, 0, 0], ["In", "2g", 0, 0, 0.3317], ["Ga", "2e", 0, 0.5, 0.5], ["Ga", "2h", 0.5, 0.5, 0.2486], ["Ga", "4i", 0, 0.5, 0.1096]], "relaxed_in": "r²SCAN", "before_relaxation": {"source": "a calculated one from the Alexandria database", "space_group": "P4/mmm", "cell": {"a": 4.085, "c": 13.304}, "sites": [["Cu", "1a", 0, 0, 0], ["In", "2g", 0, 0, 0.3242], ["Ga", "2e", 0, 0.5, 0.5], ["Ga", "2h", 0.5, 0.5, 0.2674], ["Ga", "4i", 0, 0.5, 0.1151]]}}, "values": {"formation_energy_eV_per_atom": 0.063, "energy_above_hull_meV_per_atom": 90, "cohesive_energy_eV_per_atom": 2.79, "band_gap_eV": 0.0, "states_at_fermi_level_per_eV_per_atom": 0.36, "unenhanced_sommerfeld_coefficient_mJ_per_K2_per_mol_of_atoms": 0.84, "density_g_per_cm3": 6.62, "volume_Å3_per_atom": 19.39, "magnetic_order": "none", "dimensions_of_bonding": 3, "is_polar": false, "nearest_neighbours_Å": {"Cu–Ga": 2.48, "Ga–Ga": 2.75, "In–Ga": 3.0}, "neighbours": {"Cu": "8 Ga at 2.48 Å [cube]", "In": "8 Ga (4 at 3.00 and 4 at 3.05 Å)", "Ga1": "4 Ga at 2.77 Å and 4 In at 3.05 Å", "Ga2": "4 Ga at 2.75 Å and 4 In at 3.00 Å", "Ga3": "2 Cu at 2.48 Å (104° apart) and 7 Ga (2 at 2.75, 4 at 2.77 and 1 at 3.06 Å)"}, "shortest_distances_of_other_pairs_Å": {"Cu–Cu": 3.91, "In–In": 3.91}, "lowest_mixture_of_other_formulas": [{"formula": "Ga", "share_of_atoms": 0.545}, {"formula": "CuGa2", "space_group": "Fm-3m", "share_of_atoms": 0.273, "formation_energy_eV_per_atom": -0.099, "structure_is_by_analogy": true}, {"formula": "In", "share_of_atoms": 0.182}], "energy_above_that_mixture_meV_per_atom": 90}, "notes_on_the_results": {"notes": ["DFT reaches this structure both by itself and after a learned potential has taken the relaxation's first steps. No distortion of lower symmetry was looked for, except any that an order of spins or orbitals brings, so the crystal may be unstable against one.", "The CuGa₂ in the mixture lies 21 meV per atom below a measured form, which is in space group P4/mmm (COD 1524302).", "No lower state came from starting with parallel or opposed spins."]}, "run_times": {"relaxation_and_ground_state": ["The learned potential PET-MAD, first guess at the structure, which DFT may not use (11 atoms): 12 s on 4 vCPUs (Intel Xeon).", "r²SCAN single point, 9 runs (11 atoms): from 10 s (243 k-points, light settings) to 21 s (400 k-points) on 4 vCPUs (AMD EPYC), summing to 2.1 min.", "r²SCAN single point, 4 runs (spin-polarised, light settings): from 8 s (11 atoms, 243 k-points) to 33 s (22 atoms, 128 k-points) on 16 vCPUs (AMD EPYC), summing to 79 s.", "r²SCAN relaxation, 2 runs (11 atoms): 10 s (196 k-points, 6 steps) and 12 s (400 k-points, 4 steps) on 16 vCPUs (AMD EPYC).", "r²SCAN relaxation (11 atoms, 64 k-points, 6 steps): 18 s on 4 vCPUs (AMD EPYC).", "r²SCAN single point with band energies (11 atoms, 196 k-points, bands at 123 k-points): 9 s on 16 vCPUs (AMD EPYC).", "Together these used 40 vCPU-minutes."]}}